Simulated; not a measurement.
{"formula": "Ir5B4", "space_group": "P6_3/mmc", "property": "optical response and colour of a metal", "method": {"name": "r²SCAN", "program": "dft", "known_error": "In our tests on 21 metals, its reflectance near 633 nm missed the measured one by 4 percentage points in the median, but by 19 to 28 in copper, TiN and AuAl₂, and in an earlier test by 38 in VN."}, "notes": ["The spectrum is that of independent particles, without local fields or spin–orbit coupling. The free electrons' damping isn't calculated, but taken as 0.1 eV. The transitions between bands are smeared by 0.1 eV, and their lifetimes, which would smooth peaks and dips, are left out.", "A reflectance is a flat surface's at normal incidence, and the colour is that of its mirror reflection in daylight. They and ε are means over polarisations. The film is free-standing and has that mean ε, and the sunlight is AM1.5G. The sphere is far smaller than the wavelength, and a value for a range is a mean over photon energy.", "The lowest plasmon is taken as the first energy at which ε₁ rises through zero with an ε₂ under 2, or under 5 if that zero is sharp."], "structure": {"cell": {"a": 3.499, "c": 18.861}, "sites": [["Ir", "2c", "1/3", "2/3", 0.25], ["Ir", "4e", 0, 0, 0.1492], ["Ir", "4f", "1/3", "2/3", 0.0478], ["B", "4f", "1/3", "2/3", 0.5787], ["B", "4f", "1/3", "2/3", 0.6945]], "relaxed_in": "r²SCAN", "starting_structure": "a guess, made by putting other elements into another crystal's structure, and relaxing or resizing it with learned potentials"}, "values": {"unscreened_plasma_energy_of_free_electrons_eV": 4.72, "least_unscreened_plasma_energy_over_polarisations_eV": 4.62, "polarisation_of_plasmon_and_onset": "none, as they are those of the mean ε", "lowest_plasmon_eV": null, "interband_onset_eV": null, "reflectance_percent": {"450 nm": 49, "550 nm": 45, "633 nm": 51, "650 nm": 52}, "permittivity_at_633_nm": {"ε1": 1.1, "ε2": 16}, "interband_ε2": {"0.5 eV": 59, "0.75 eV": 65, "1 eV": 33, "1.25 eV": 25, "1.5 eV": 24, "2 eV": 15, "3 eV": 18, "5 eV": 14}, "colour_CIELAB": {"L*": 74, "a*": 3, "b*": -2, "C*": 4}, "sunlight_absorbed_by_an_opaque_piece_percent": 43, "daylight_through_a_10_nm_film_percent": 30, "width_of_hyperbolic_range_eV": 0.0, "absorption_of_a_small_sphere_in_water_um2_per_um3": {"400 to 700 nm": 13, "700 to 1350 nm": 5.1}, "mean_interband_ε2_from_800_to_2500_nm": 41}, "ground_state": {"method": "r²SCAN", "program": "dft", "energy_above_hull_meV_per_atom": 46, "magnetic_order": "none"}, "notes_on_the_results": {"notes": ["The free electrons' plasma energy is 4.72 eV (4.6 across c and 4.9 along c). The mean ε₁ first rises through zero at 1.85 eV, but with an ε₂ of 18 that is too damped to count as a plasmon. The mean ε has no plasmon up to 24 eV.", "Up to 8 eV, the mean ε₂ of the transitions between bands has a local peak of 18 at 2.8 eV. It is already over 1 at 0.3 eV, the lowest energy that is looked at, so no onset is given.", "At 633 nm, by axis, ε is 5.1 + 16i across c and −6.9 + 14i along c. Depending on the polarisation, it reflects 46% across c and 60% along c, a contrast of 14 points.", "The absorption of a small sphere of it in water has no strong, clear peak between 0.5 and 5 eV, but rises to 34 μm² per μm³ by 5 eV. The sphere's plasmon needs ε₁ near −3.5 and a small ε₂.", "From 4.77 eV to 8 eV, the highest that is looked at, ε₁ is negative for one polarisation and positive for another, and that is the widest of several such stretches. But to count as hyperbolic it has to be larger in size than ε₂ in both, and no such range is 0.05 eV wide. Within that stretch it comes nearest at 6.11 eV, where ε is −2.8 + 9.2i across c and 2.5 + 8.3i along c."]}, "run_times": {"this_property": ["r²SCAN single point with independent-particle optics (18 atoms, 441 k-points, 116 empty bands): 39 min on 4 vCPUs (AMD EPYC)."]}}